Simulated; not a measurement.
{"formula": "CuGeTeO6", "space_group": "C2/c", "property": "electronic permittivity and Born charges", "method": {"name": "HSE06 perturbation theory, with the ions held, on the structure from r²SCAN, in its magnetic order", "program": "dft", "known_error": "In our tests of HSE06 on 15 magnetic insulators, beside four in which it gave no value or didn't finish, the electronic permittivity was typically 6% from the measured one, and no crystal's mean error was much over 10%, except in two compounds of Eu, whose values were 20 and 51% too high."}, "notes": ["The indices and the reflectance, at normal incidence, hold well below the gap and above the vibrations, and the polarisability is by Clausius and Mossotti's relation. A single permittivity is a mean over directions, and the single index and the reflectance follow from the mean electronic permittivity. The principal indices are listed lowest first, and the birefringence is their spread.", "Tensors have x along a and y in the plane of a and b, and a Born tensor is that of the atom at its site's listed position, with a row for each direction of the field. An element's sites are numbered in the structure's order.", "The structure's stability wasn't tested in HSE06.", "The values leave out spin–orbit coupling.", "The remaining notes are on the crystal's structure and ground state.", "r²SCAN can choose the wrong magnetic order, or give one to a crystal that really has none."], "caution": "Some of these results are doubtful; see the notes after them.", "values": {"electronic_permittivity": 3.92, "refractive_index": 1.98, "principal_refractive_indices": [1.895, 2.017, 2.029], "birefringence": 0.135, "reflectance_below_the_gap": 0.108, "electronic_polarisability_Å3_per_formula_unit": 11.5, "electronic_permittivity_tensor": [[4.11, 0, 0.07], [0, 4.07, 0], [0.07, 0, 3.6]], "born_charges_e": [{"site": "Cu", "mean": 2.52, "tensor": [[2.47, 0.16, 0.1], [0.45, 2.3, -0.03], [0.07, -0.19, 2.78]]}, {"site": "Ge", "mean": 3.93, "tensor": [[4.66, 0, 0.04], [0, 4.31, 0], [-0.28, 0, 2.81]]}, {"site": "Te", "mean": 5.02, "tensor": [[5.21, 0, 0.15], [0, 5.79, 0], [0.41, 0, 4.05]]}, {"site": "O1", "mean": -1.95, "tensor": [[-1.84, -0.17, -0.59], [-0.08, -2.36, -0.09], [-0.62, -0.15, -1.65]]}, {"site": "O2", "mean": -1.85, "tensor": [[-2.2, 0.35, 0.11], [0.28, -1.9, 0.33], [0.2, 0.32, -1.45]]}, {"site": "O3", "mean": -1.93, "tensor": [[-2.13, 0.16, 0.33], [0.18, -1.94, 0.48], [0.32, 0.62, -1.73]]}]}, "structure": {"cell": {"a": 4.943, "b": 8.72, "c": 9.038, "beta": 91.68}, "sites": [["Cu", "4a", 0, 0, 0], ["Ge", "4e", 0, 0.3608, 0.25], ["Te", "4e", 0, 0.6926, 0.25], ["O", "8f", 0.1495, 0.4781, 0.8649], ["O", "8f", 0.182, 0.21, 0.361], ["O", "8f", 0.1826, 0.1509, 0.8696]], "relaxed_in": "r²SCAN", "starting_structure": "a calculated one from the Alexandria database"}, "ground_state": {"method": "r²SCAN", "program": "dft", "energy_above_hull_meV_per_atom": 36, "magnetic_order": "antiferromagnetic"}, "notes_on_the_results": {"notes": ["Where the gap without exact exchange is narrow or closed, as it is here, HSE06's electronic permittivity can be far off.", "The remaining notes are on the crystal's structure and ground state.", "The crystal's relaxation began in space group P-31c with 18 atoms in the primitive cell, and didn't keep that symmetry.", "Without a U, the gap in r²SCAN of a compound with moments on an open d shell can be several times too narrow."]}, "run_times": {"this_property": ["HSE06 single point (36 atoms, 24 k-points, spin-polarised): 63 s on 16 vCPUs (Intel Xeon).", "HSE06 DFPT permittivity and Born charges with their ground state (36 atoms, 24 k-points, further k-points of its own for the field's response, spin-polarised): 18 min on 32 vCPUs (Intel Xeon).", "Together these used 9.9 vCPU-hours."]}}